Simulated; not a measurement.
{"formula": "Si2CN4", "space_group": "Aea2", "property": "a dopant's or impurity's charge states, levels and formation energy", "of": {"defect": "interstitial Mg"}, "series": ["Guests between the atoms in Si2CN4 (Aea2)", "Mg between the atoms in different crystals"], "results": {"r²SCAN": {"method": {"name": "r²SCAN supercell at one k-point, searched from several starting structures in PBEsol, corrected for its size, and set against HSE06's band edges, with the energies of the states that are stable or nearly so from a larger supercell of 168 atoms", "program": "VASP 6.6.1 for the supercells and the alignment of the band edges, and our DFT code for the host's permittivities, gap in HSE06 and competing phases, with our own scripts for the search, the relaxations and the size correction", "known_error": "As it's run here, against 10 measured levels of interstitials (all in Si or Ge), this method was 0.08 eV off on average, or 7% of the gap (18% at worst), where guessing mid-gap is 27% off. Any that it didn't find in the gap (2) count as at its edge. That passed our mark. The tests of the method as it's run here weren't blind: the calculation, and our rules for which values count, were refined after results on those cases had been seen, though nothing was fitted to them. Formation energies were checked only for 8 interstitial 3d metals in Si, and were 0.43 eV (16%) from measured ones on average, and mostly too low.", "formation_energies": "They are VASP's, all raised by 0.01 eV, which is our DFT code's difference from it on single points at a charge of +2, each with its own elements. That is because VASP's PAW files here are lighter. At a charge of −4 the shifted energy still lies about 0.15 eV below our DFT code's."}, "values": {"host_band_gap_in_HSE06_eV": 5.77, "stable_charges": null, "transition_levels": [{"charges": "+2/+1", "above_valence_band_eV": 3.03, "below_conduction_band_eV": 2.74}], "formation_energy_with_fermi_level_at_valence_band_top_eV": {"+2": -1.98, "+1": 1.06}, "formation_energy_with_fermi_level_in_mid_gap_eV": 3.8, "growth_for_these_energies": {"chemical_potentials_from_elements_at_0_K_eV": {"Mg": -3.01}, "in_equilibrium_with": ["the phases into which the crystal would decompose, in its place", "elemental C", "solid MgCN₂ from the Materials Project"]}, "unpaired_electrons": {"+2": 0, "+1": 1}, "capture_of_a_carrier": {"charge_before": 1, "captures": "hole", "zero_phonon_line_eV": 3.03, "relaxation_energy_eV": 2.12, "mean_phonon_energy_meV": 98, "huang_rhys_factor": 21.5, "classical_barrier_to_nonradiative_capture_eV": 0.1, "emission_peak_if_radiative_eV": null, "emission_width_at_300_K_eV": null}}, "bader_charges": {"method": "Bader's partition of r²SCAN's density in our DFT code, on VASP's structures and spins, in units of e. They are usually much smaller than formal charges.", "by_the_cell's_charge": {"+2": {"guest": 1.75, "nearest_neighbours": [{"element": "N", "count": 5, "mean_charge": -1.94, "in_the_perfect_crystal": -1.93}]}, "+1": {"guest": 1.74, "nearest_neighbours": [{"element": "N", "count": 5, "mean_charge": -1.96, "in_the_perfect_crystal": -1.93}]}, "−1": {"guest": 1.72, "nearest_neighbours": [{"element": "C", "count": 2, "mean_charge": 1.23, "in_the_perfect_crystal": 1.94}, {"element": "N", "count": 4, "mean_charge": -1.88, "in_the_perfect_crystal": -1.81}]}, "−2": {"guest": 1.69, "nearest_neighbours": [{"element": "C", "count": 1, "mean_charge": 0.79, "in_the_perfect_crystal": 1.94}, {"element": "N", "count": 4, "mean_charge": -1.93, "in_the_perfect_crystal": -1.81}]}, "−4": {"guest": 1.68, "nearest_neighbours": [{"element": "C", "count": 2, "mean_charge": 0.95, "in_the_perfect_crystal": 1.94}, {"element": "N", "count": 4, "mean_charge": -1.88, "in_the_perfect_crystal": -1.81}]}}}, "second_code": {"method": "Our DFT code repeated the stable states in r²SCAN as single points on VASP's structures and spins, with its own PAW files and its own energies of the elements. It then searched each for a lower electronic state, with the spin free and the atoms held. The structures, the band edges, any change in a larger supercell and any hydrogen-like estimate are taken from the first calculation, so those aren't checked.", "levels_above_valence_band": {"(+2/+1)": {"VASP_eV": 3.03, "dft_eV": 3.09, "difference_as_percent_of_the_gap": 1.0}}, "formation_energy_from_the_elements_in_mid_gap": {"VASP_eV": 0.77, "dft_eV": 0.79, "difference_as_percent": 1.9}, "search_by_charge": {"+2": "It found no state more than 0.05 eV lower.", "+1": "It found no state more than 0.05 eV lower.", "−1": "It found no state more than 0.05 eV lower.", "−2": "It found no state more than 0.05 eV lower.", "−4": "It found no state more than 0.05 eV lower."}}, "g0w0": {"method": "Our DFT code ran G₀W₀ from r²SCAN, without spin–orbit coupling, on the host's own cell, with a k-mesh of 3×3×3, and on the defect's closed shells, with the supercell's 84 sites and one k-point. A closed shell's quasiparticle gives the level with the atoms held, and our own code corrects that for the cell's size, taking its charge as a point. VASP's energy of the relaxation that follows is added where an electron leaves, and subtracted where one arrives. A level that takes several electrons at once is the mean of its steps. These levels weren't converged in the cell's size or checked against measurements, and a d or f level can depend strongly on the functional from which G₀W₀ starts.", "host's_gap_eV": 7.07, "levels": {"(+2/+1)": {"r²SCAN's_level_as_percent_of_HSE06's_gap": 53, "G₀W₀'s_level_above_its_valence_band_eV": 4.0, "as_percent_of_its_gap": 57, "steps": [{"from_charge": 2, "to_charge": 1, "G₀W₀'s_level_with_the_atoms_held_eV": 5.57, "r²SCAN's_relaxation_energy_eV": 1.56, "change_in_a_larger_supercell_eV": -0.01}]}}}}, "HSE06": {"method": {"name": "HSE06 supercell at one k-point, with the atoms relaxed from where r²SCAN left them after a search in PBEsol, and corrected for its size, with r²SCAN's changes of energy in a larger supercell of 168 atoms", "program": "Our DFT code, after the semilocal runs in VASP 6.6.1, with our own scripts for the search, the relaxations and the size correction", "known_error": "As it's run here, against 9 measured levels of interstitials (all in Si or Ge), this method was 0.13 eV off on average, or 12% of the gap (28% at worst), where guessing mid-gap is 26% off. Any that it didn't find in the gap (2) count as at its edge. That missed our pass mark, since it lacked over a fifth of the levels. It gave no value for 1 more. The tests of the method as it's run here weren't blind: the calculation, and our rules for which values count, were refined after results on those cases had been seen, though nothing was fitted to them."}, "values": {"host_band_gap_eV": 5.78, "stable_charges": [2, 1, 0], "further_charges_may_be_stable": true, "transition_levels": [{"charges": "+2/+1", "above_valence_band_eV": 3.16, "below_conduction_band_eV": 2.62}, {"charges": "+1/0", "above_valence_band_eV": 3.31, "below_conduction_band_eV": 2.48}], "capture_of_a_carrier": {"charge_before": 1, "captures": "hole", "zero_phonon_line_eV": 3.16, "relaxation_energy_eV": 2.22, "mean_phonon_energy_meV": 104, "huang_rhys_factor": 21.2, "classical_barrier_to_nonradiative_capture_eV": 0.1, "emission_peak_if_radiative_eV": null, "emission_width_at_300_K_eV": null}}}, "DD-RSH-CAM": {"method": {"name": "DD-RSH-CAM supercell at one k-point, with the atoms relaxed from where r²SCAN left them after a search in PBEsol, and corrected for its size, with r²SCAN's changes of energy in a larger supercell of 168 atoms", "program": "Our DFT code, after the semilocal runs in VASP 6.6.1, with our own scripts for the search, the relaxations and the size correction", "known_error": "As it's run here, against 9 measured levels of interstitials (all in Si or Ge), this method was 0.23 eV off on average, or 20% of the gap (54% at worst), and mostly too high, where guessing mid-gap is 26% off. Any that it didn't find in the gap (2) count as at its edge. That missed our pass mark, since it lacked over a fifth of the levels. It gave no value for 1 more. The tests of the method as it's run here weren't blind: the calculation, and our rules for which values count, were refined after results on those cases had been seen, though nothing was fitted to them."}, "values": {"host_band_gap_eV": 7.46, "stable_charges": [2, 1], "further_charges_may_be_stable": true, "transition_levels": [{"charges": "+2/+1", "above_valence_band_eV": 4.13, "below_conduction_band_eV": 3.33}], "capture_of_a_carrier": {"charge_before": 1, "captures": "hole", "zero_phonon_line_eV": 4.13, "relaxation_energy_eV": 2.38, "mean_phonon_energy_meV": 111, "huang_rhys_factor": 21.5, "classical_barrier_to_nonradiative_capture_eV": 0.32, "emission_peak_if_radiative_eV": 1.75, "emission_width_at_300_K_eV": 1.23}}}}, "agreement": "The functionals HSE06 and DD-RSH-CAM agree that this defect can turn positive (a donor level), but not on its charges: in HSE06 it is stable at a charge of +2, +1 and 0; in DD-RSH-CAM at +2 and +1. A level counts here however deep it is, and needn't dope the crystal. In DD-RSH-CAM a state at a disputed charge isn't counted, so that difference may not be real. Further charges may be stable in each. The defect has no settled list of charges in r²SCAN. The one level that can be compared is (+2/+1): r²SCAN, HSE06 and DD-RSH-CAM put it 53%, 55% and 55% of the way up their gaps, and differ by 2% of the gap. These results aren't independent: the hybrids start from r²SCAN's structures and spins, or from each other's, and try no other charge, and r²SCAN takes HSE06's band edges.", "formation_energy_from_the_elements_in_mid_gap": {"about": "The guest comes from its element at 0 K, and any atom that it replaces returns to its own, so no compound limits their chemical potentials. The Fermi level is in the middle of HSE06's gap, and each method has its own lowest charge there. The elements have r²SCAN's structures and magnetic orders in each method, but for weak moments and moves worth under 0.05 eV, and any change that r²SCAN found in a larger supercell is added in each. Unless it's noted otherwise, the r²SCAN and rev-vdW-DF2 values are VASP's, shifted by our DFT code's difference from it on single points in r²SCAN. The HSE06 value comes from the same code and supercells as its levels, with no dispersion forces. The rev-vdW-DF2 value comes from single points in VASP on r²SCAN's structures and spins, at each charge within 0.5 eV of the lowest in r²SCAN. HSE06's and rev-vdW-DF2's formation energies haven't been checked against measurements.", "r²SCAN": {"program": "VASP, shifted towards our DFT code", "charge": 2, "energy_eV": 0.79}, "HSE06": {"program": "our DFT code", "charge": 2, "energy_eV": 1.01, "by_charge_with_fermi_level_at_valence_band_top_eV": {"+2": -4.77, "+1": -1.61, "0": 1.69}}, "rev-vdW-DF2": {"program": "VASP, shifted towards our DFT code", "charge": 2, "energy_eV": 0.77}, "agreement": {"on_the_sign": "they agree", "spread_eV": 0.24, "spread_as_percent_of_the_mean_size": 28}}, "explaining_quantities": {"about": "These are for the first supercell, and the charges that came out stable, except those whose energy is only an estimate. Each functional relaxes from the last one's structure, and stops once it's predicted to gain under 8 meV more (16 in r²SCAN, after its first step), so distances may be a few hundredths of an Å off its own minimum, or still the last one's. One k-point can split bonds that should be equal, by as much as 6% for a soft centre in a narrow gap, and so a splitting of that size doesn't show a real distortion. A guest's move off its site may be false too. Orbitals are Kohn–Sham ones at the supercell's one k-point, which misses the band edges, and count from that functional's own valence-band top with no correction for the cell's charge, so they aren't transition levels. The nearest atoms needn't all be bonded.", "host_band_edges_on_r²SCAN's_structure_with_the_mean_potentials_aligned": {"r²SCAN": {"valence_band_top_eV": 0.0, "conduction_band_bottom_eV": 4.94}, "HSE06": {"valence_band_top_eV": -0.61, "conduction_band_bottom_eV": 5.17}}, "host_static_permittivity_in_r²SCAN_principal_values": [5.0, 5.1, 8.9], "r²SCAN": {"moments_and_shares": "within VASP's atomic spheres", "by_charge": {"+2": {"is_settled": false, "nearest_atoms_Å": {"N": [2.14, 2.15, 2.16, 2.18, 2.34]}, "largest_move_of_a_host_atom_Å": 0.55, "the_cell's_moment_μB": 0, "highest_filled_orbital": {"eV": -0.11, "percent_on_the_guest": 0}, "lowest_empty_orbital": {"eV": 4.37, "percent_on_the_guest": 4}}, "+1": {"is_settled": false, "nearest_atoms_Å": {"N": [2.04, 2.22, 2.26, 2.29, 2.35]}, "largest_move_of_a_host_atom_Å": 0.46, "the_cell's_moment_μB": 1, "moment_on_the_guest_μB": 0.02, "highest_filled_orbital": {"eV": 2.09, "percent_on_the_guest": 4}, "lowest_empty_orbital": {"eV": 4.18, "percent_on_the_guest": 10}}, "-1": {"is_settled": false, "nearest_atoms_Å": {"N": [2.08, 2.09, 2.11, 2.14], "C": [2.37, 2.48]}, "largest_move_of_a_host_atom_Å": 1.22, "the_cell's_moment_μB": 1, "moment_on_the_guest_μB": 0.02, "highest_filled_orbital": {"eV": 1.4, "percent_on_the_guest": 3}, "lowest_empty_orbital": {"eV": 3.58, "percent_on_the_guest": 6}}, "-2": {"is_settled": false, "nearest_atoms_Å": {"N": [2.04, 2.04, 2.13, 2.15], "C": [2.49, 2.54]}, "largest_move_of_a_host_atom_Å": 1.18, "the_cell's_moment_μB": 0, "highest_filled_orbital": {"eV": 2.81, "percent_on_the_guest": 5}, "lowest_empty_orbital": {"eV": 4.06, "percent_on_the_guest": 1}}, "-4": {"is_settled": false, "nearest_atoms_Å": {"N": [2.22, 2.28, 2.33, 2.35], "C": [2.24, 2.53, 2.76]}, "largest_move_of_a_host_atom_Å": 1.24, "the_cell's_moment_μB": 0, "highest_filled_orbital": {"eV": 2.71, "percent_on_the_guest": 7}, "lowest_empty_orbital": {"eV": 4.0, "percent_on_the_guest": 1}}}}, "HSE06": {"moments_and_shares": "Hirshfeld's and Voronoi's, in our DFT code", "by_charge": {"+2": {"nearest_atoms_Å": {"N": [2.14, 2.15, 2.16, 2.19, 2.34]}, "largest_move_of_a_host_atom_Å": 0.53, "the_cell's_moment_μB": 0, "highest_filled_orbital": {"eV": -0.11, "percent_on_the_guest": 0}, "lowest_empty_orbital": {"eV": 5.32, "percent_on_the_guest": 6}}, "+1": {"nearest_atoms_Å": {"N": [2.04, 2.22, 2.28, 2.28, 2.36]}, "largest_move_of_a_host_atom_Å": 0.45, "the_cell's_moment_μB": 1, "moment_on_the_guest_μB": 0.04, "highest_filled_orbital": {"eV": 2.25, "percent_on_the_guest": 5}, "lowest_empty_orbital": {"eV": 5.04, "percent_on_the_guest": 10}}, "0": {"nearest_atoms_Å": {"N": [2.02, 2.23, 2.26, 2.3], "C": [2.49]}, "largest_move_of_a_host_atom_Å": 1.21, "the_cell's_moment_μB": 0, "highest_filled_orbital": {"eV": 0.97, "percent_on_the_guest": 0}, "lowest_empty_orbital": {"eV": 4.9, "percent_on_the_guest": 4}}, "-1": {"is_settled": false, "nearest_atoms_Å": {"N": [2.08, 2.09, 2.11, 2.14], "C": [2.37, 2.48]}, "largest_move_of_a_host_atom_Å": 1.21, "the_cell's_moment_μB": 1, "moment_on_the_guest_μB": 0.05, "highest_filled_orbital": {"eV": 1.41, "percent_on_the_guest": 5}, "lowest_empty_orbital": {"eV": 4.38, "percent_on_the_guest": 9}}, "-2": {"is_settled": false, "nearest_atoms_Å": {"N": [2.05, 2.05, 2.13, 2.15], "C": [2.49, 2.54]}, "largest_move_of_a_host_atom_Å": 1.18, "the_cell's_moment_μB": 0, "highest_filled_orbital": {"eV": 2.87, "percent_on_the_guest": 6}, "lowest_empty_orbital": {"eV": 5.04, "percent_on_the_guest": 2}}, "-4": {"is_settled": false, "nearest_atoms_Å": {"N": [2.23, 2.29, 2.34, 2.35], "C": [2.24, 2.53, 2.76]}, "largest_move_of_a_host_atom_Å": 1.23, "the_cell's_moment_μB": 0, "highest_filled_orbital": {"eV": 2.8, "percent_on_the_guest": 10}, "lowest_empty_orbital": {"eV": 4.98, "percent_on_the_guest": 1}}}}, "DD-RSH-CAM": {"moments_and_shares": "Hirshfeld's and Voronoi's, in our DFT code", "by_charge": {"+2": {"nearest_atoms_Å": {"N": [2.13, 2.13, 2.14, 2.2, 2.4]}, "largest_move_of_a_host_atom_Å": 0.46, "the_cell's_moment_μB": 0, "highest_filled_orbital": {"eV": -0.13, "percent_on_the_guest": 0}, "lowest_empty_orbital": {"eV": 6.99, "percent_on_the_guest": 6}}, "+1": {"nearest_atoms_Å": {"N": [2.03, 2.21, 2.25, 2.3, 2.41]}, "largest_move_of_a_host_atom_Å": 0.42, "the_cell's_moment_μB": 1, "moment_on_the_guest_μB": 0.04, "highest_filled_orbital": {"eV": 2.27, "percent_on_the_guest": 5}, "lowest_empty_orbital": {"eV": 6.77, "percent_on_the_guest": 13}}, "-1": {"is_settled": false, "nearest_atoms_Å": {"N": [2.07, 2.08, 2.12, 2.12], "C": [2.36, 2.46]}, "largest_move_of_a_host_atom_Å": 1.18, "the_cell's_moment_μB": 1, "moment_on_the_guest_μB": 0.05, "highest_filled_orbital": {"eV": 1.39, "percent_on_the_guest": 5}, "lowest_empty_orbital": {"eV": 6.17, "percent_on_the_guest": 11}}, "-2": {"is_settled": false, "nearest_atoms_Å": {"N": [2.03, 2.04, 2.12, 2.15], "C": [2.48, 2.53]}, "largest_move_of_a_host_atom_Å": 1.16, "the_cell's_moment_μB": 0, "highest_filled_orbital": {"eV": 3.01, "percent_on_the_guest": 6}, "lowest_empty_orbital": {"eV": 6.75, "percent_on_the_guest": 3}}, "-4": {"is_settled": false, "nearest_atoms_Å": {"N": [2.2, 2.31, 2.35, 2.36], "C": [2.25, 2.53]}, "largest_move_of_a_host_atom_Å": 1.22, "the_cell's_moment_μB": 0, "highest_filled_orbital": {"eV": 2.99, "percent_on_the_guest": 10}, "lowest_empty_orbital": {"eV": 6.68, "percent_on_the_guest": 1}}}}}, "structure": {"host": {"relaxed_in": "r²SCAN", "relaxed_by": "our DFT code", "cell": {"a": 5.467, "b": 13.926, "c": 4.85}, "sites": [["Si", "8b", 0.097, 0.2023, 0], ["C", "4a", 0, 0, 0.0491], ["N", "8b", 0.0282, 0.0856, 0.0553], ["N", "8b", 0.1257, 0.228, 0.6543]], "starting_structure": "a calculated one from the Materials Project"}, "defect_in_r²SCAN": {"supercell_vectors_Å": [[10.935, 0.0, 0.0], [5.467, -6.963, -7.274], [5.467, 6.963, -7.274]], "the_16_nearest_atoms_from_the_guest_by_charge_Å": {"+2, not settled": [["N", -0.28, 0.05, -2.12], ["N", -0.26, 0.09, 2.13], ["N", -0.91, -1.89, 0.5], ["N", 2.18, 0.03, -0.01], ["N", -2.33, 0.23, 0.01], ["C", 2.39, 1.26, -0.03], ["C", -0.2, 1.25, -2.44], ["C", -0.22, 1.28, 2.44], ["Si", -0.79, -1.58, 2.23], ["Si", -2.46, -1.49, -0.24], ["Si", 0.26, -3.01, -0.22], ["Si", -0.79, -1.55, -2.63], ["C", -2.87, 1.34, 0.0], ["N", 1.75, -2.58, 0.54], ["N", 0.4, -2.57, -1.88], ["Si", 2.93, -1.56, -0.22]], "+1, not settled": [["N", -0.24, -0.12, -2.03], ["N", -0.23, -0.03, 2.2], ["N", 2.26, -0.1, 0.14], ["N", -0.85, -2.04, 0.61], ["N", -2.35, 0.06, 0.13], ["C", 2.46, 1.12, 0.14], ["C", -0.18, 1.16, 2.53], ["C", -0.18, 1.07, -2.59], ["Si", -2.4, -1.65, -0.12], ["Si", -0.73, -1.7, 2.32], ["N", 0.05, 2.21, -2.08], ["C", -2.86, 1.18, 0.11], ["Si", -0.72, -1.67, -2.52], ["Si", 0.32, -3.14, -0.11], ["N", 0.46, -2.74, -1.78], ["N", 1.83, -2.72, 0.66]], "-1, not settled": [["N", 1.49, 0.96, 1.09], ["N", 1.16, -1.27, 1.19], ["N", -1.44, 0.99, -1.17], ["N", -1.12, -1.3, -1.28], ["C", -1.65, -0.19, -1.69], ["C", 1.87, -0.21, 1.62], ["Si", 0.81, -2.9, 0.91], ["Si", 1.82, 2.61, 0.86], ["N", 0.6, -3.28, -0.79], ["Si", -0.93, -2.98, -1.59], ["Si", -1.97, 2.59, -1.58], ["N", 1.91, 2.99, -0.85], ["N", -0.76, -3.27, 1.61], ["N", -0.81, 3.65, -0.83], ["C", -1.47, -0.15, 3.54], ["C", 1.16, -0.14, -3.78]], "-2, not settled": [["N", -1.38, 0.98, -1.14], ["N", -1.05, -1.24, -1.24], ["N", 1.54, 0.96, 1.11], ["N", 1.23, -1.27, 1.23], ["C", -1.67, -0.18, -1.83], ["C", 1.93, -0.2, 1.64], ["Si", 0.85, -2.88, 0.92], ["Si", 1.86, 2.61, 0.88], ["Si", -0.88, -2.88, -1.57], ["N", 0.64, -3.28, -0.77], ["Si", -1.91, 2.53, -1.56], ["N", 1.96, 3.0, -0.83], ["N", -0.72, -3.27, 1.62], ["C", -1.43, -0.13, 3.55], ["N", -0.77, 3.66, -0.82], ["N", 0.61, 3.58, 1.61]], "-4, not settled": [["N", 1.83, 1.24, -0.2], ["C", -0.67, 0.08, -2.13], ["N", 2.02, -1.04, -0.21], ["N", -1.11, -1.05, 1.76], ["N", -0.78, 1.18, 1.87], ["C", 2.52, 0.15, 0.15], ["C", -1.43, 0.11, 2.35], ["N", -0.94, -1.11, -2.69], ["N", -0.12, 3.18, 0.05], ["N", -0.55, 1.17, -2.91], ["Si", 1.46, 2.82, -0.68], ["Si", -0.37, 2.79, 1.73], ["Si", -1.4, -2.7, 1.68], ["N", -1.49, -3.15, 0.0], ["N", -3.4, -1.13, -0.51], ["Si", 2.43, -2.62, -0.68]]}}}, "notes": {"on all the methods": ["Charges from +2 to −4 were calculated, in a supercell of 84 atoms whose images lie 10.9 Å apart. There, at one mean-value k-point, away from Γ, VASP relaxed 131 defect structures with PBEsol, and then, with r²SCAN, the best at each charge that the defect held. A relaxation stops, often at its first step in the second functional, once it is predicted to gain under 4 meV more in the first or 8 meV in the second (16 after its first step), and that gain is counted. One that runs out of steps may have up to 50 meV left. The size correction (after Kumagai and Oba) uses a static permittivity of 5.0 to 8.9 by axis. Of the structures in PBEsol, 76 began from random places, at charges of +2, +1, 0, −1, −2, −3 and −4, and four of these came to no usable end. Where PBEsol left other forms near the best there, the lowest few were relaxed in r²SCAN too. Last, eleven in PBEsol began from the best structure of a nearby charge. That stage, with its finds carried to nearby charges, lowered the first supercell's own state by 0.22 eV at −4. Since the first supercell's size can decide between close structures, one more of them, at a charge of −4, was relaxed in r²SCAN in a larger one too. No clearly lower state came of that.", "Only its likeliest places and some random ones were calculated, so a lower one may have been missed.", "A guest that takes a host atom's site, and leaves that atom between the others, can count as this defect too, but the search often misses such forms. The values aren't compared with those of the two as separate defects, which may cost less.", "Only the nearest neighbours are listed, so longer bonds may be left out.", "Every value leaves out spin–orbit coupling, which in r²SCAN hardly changes the host's gap.", "The host was relaxed with its symmetry kept. On a coarser k-mesh that both codes took, VASP's gap with the supercell's PAW files differs from our DFT code's in HSE06 by +0.001 eV (+0.0%), and in DD-RSH-CAM by +0.026 eV (+0.4%).", "DD-RSH-CAM's share of exact exchange comes from the electronic permittivity in r²SCAN, and wasn't made self-consistent. Fitted to the screening in the random-phase approximation on r²SCAN's bands, its inverse range is 1.31 Å⁻¹.", "The search can still miss a lower structure. In 91 settled defects of a random sample, twelve further random starting structures at each charge that they held lowered the least energy at some Fermi level by over 0.1 eV in 11, in r²SCAN's first supercell. The median of those falls was 0.4 eV (17% of the gap), and the largest 1.9 eV. Counting unstable charges too, 27 of 424 states fell by over 0.1 eV. This record's values include no such further random structures.", "At a charge of −4, the stage with random starts replaced the search's earlier state, for a gain of under 0.5 eV. That earlier state may not have gone on to any larger supercell or hybrid, where it could be the lower. ", "To scale any error here, 0.1 eV is 1.7% of this crystal's gap in HSE06. The tests and other runs of ours that the methods' notes cite mostly used earlier builds of the programs."], "on r²SCAN": ["Aligned by the mean electrostatic potential, HSE06's valence-band top lies 0.61 eV below r²SCAN's, and its conduction-band bottom 0.23 eV above r²SCAN's, whose gap is 4.94 eV with the supercell's settings. Unless it is said below, a deep level stays put while those edges move, so its depth changes by that edge's shift.", "With r²SCAN, VASP also relaxed the states that are stable or nearly so in a larger supercell, of 168 atoms whose images lie 13.9 Å apart, and corrected them likewise. That changed their energies by −0.01 eV at +2, −0.02 eV at +1, −0.02 eV at 0, −0.03 eV at −1, −0.07 eV at −2, −0.07 eV at −3 and −0.65 eV at −4. The results include those changes, while the structures and the relaxation that follows a capture are the first cell's. Any other charge takes the change of the nearest one that was repeated. Counting from the valence-band top, the first cell alone gave (+2/+1) at 3.04 eV; (+1/0) at 3.35 eV; (0/−1) at 3.35 eV; (−1/−2) at 4.42 eV; (−2/−3) at 5.66 eV. Not all of that is settled. A still larger cell might move (−2/−4) by up to as much again, either way.", "At a charge of +2, it has 5 N at 2.14 to 2.34 Å. At a charge of +1, with one unpaired electron and 66% of the atoms' spin on one C, it has 5 N at 2.04 to 2.35 Å. At a charge of −1, with one unpaired electron and 63% of the atoms' spin on one C, it has 4 N at 2.08 to 2.14 Å and 2 C at 2.37 to 2.48 Å, and one C atom has moved 1.2 Å towards it. At a charge of −2, it has 4 N at 2.04 to 2.15 Å and 1 C at 2.49 Å, and one C atom has moved 1.2 Å towards it. At a charge of −4, it has 4 N at 2.22 to 2.35 Å and 2 C at 2.24 to 2.53 Å, and 2 C atoms have moved 1.1 to 1.2 Å towards it.", "At a charge of 0 it or the atoms near it can rearrange, but the best such structure that was found misses being stable by 0.01 eV where it comes nearest: it has 4 N at 2.03 to 2.29 Å, and one C atom has moved 1.2 Å towards it.", "By these energies the crystal can't form from N₂ at 1000 K and 1 bar (−1.03 eV for N), so, of the growths that its competing phases allow, the one that needs the least of that gas is taken, whether or not it is the best. These energies put the crystal 82 meV per atom above its competing phases of other formulas, so it is taken as level with them, which narrows the chemical potentials' range or fixes them. From its element at 0 K, whatever else that would form, it costs 3.01 eV less.", "At a charge of +1 the defect can capture a hole from the valence-band top, which frees 3.03 eV. The atoms then move, by 2.6 amu^½ Å in mass-weighted distance, and give 2.12 eV to phonons, so the emission peaks at 0.92 eV. Of that relaxation, 0.26 eV is the correction for the cell's size, mostly for the ions' polarisation beyond it. The motion and its forces are only those within the cell. By the forces that set off that motion, the phonons' mean energy is 98 meV, and so the Huang–Rhys factor is 22. That makes the band 1.08 eV wide at half its height in the cold, and 1.10 eV at 300 K. The two states' parabolas cross 0.10 eV up, which is the classical barrier to capture without light. Any error in HSE06's gap passes into these energies. Stiff modes rule the phonons' mean energy, so the Huang–Rhys factor is a lower bound. By these energies so much of what the capture frees goes to phonons that it would hardly give light, so its peak and width are only for information. The hole is taken from its band's edge, though by this method it first traps itself in this crystal, by 0.30 eV, which would lower the zero-phonon line by as much. In our tests of an earlier version of this method in GaN, emission peaks were 0.15 to 0.9 eV too low, or 4 to 26% of its gap.", "At a charge of −3 the search's last stage found a form 0.6 eV lower in PBEsol. It isn't counted, since it moved atoms too far out for this cell, may have distorted the crystal as a whole, or didn't settle in r²SCAN, so such a state isn't ruled out, and the energy and levels at that charge may be off by as much. At a charge of −1 or −2 or −4 the defect has more electrons than its kind usually holds. The extra electrons may be trapped on the host's atoms beside it, and no run shows whether they would be lower if trapped far away. The search stops at a charge of −4, though the defect may have room for more electrons. So a level may be missing, and the formation energy too high where the Fermi level is high.", "At a charge of −3 a lower form was found that couldn't be counted, so its energy and levels aren't settled. A charge more negative than 0 would be unusual for this defect, and isn't counted. Whether a charge more negative than +1 is stable isn't known, since that turns on an energy that this method can't give.", "These numbers aren't settled, and are only for information. The charges that came out stable are +2, +1, −1, −2 and −4. With the Fermi level at the valence-band top, the formation energy came out at 4.41 eV at a charge of 0, 7.74 eV at −1, 12.13 eV at −2, 17.79 eV at −3 and 23.07 eV at −4. Counted from the valence-band top, the runs put the level (+1/−1) at 3.34 eV, the level (−1/−2) at 4.38 eV and the level (−2/−4) at 5.47 eV.", "With the Fermi level less than 0.99 eV above the valence-band top its energy is below zero, so it would form until it had pushed the Fermi level back. No growth is in equilibrium with so unstable a crystal. ", "HSE06 often makes so wide a gap too narrow, by a few tenths of an eV or, in the widest, by over 2 eV, so levels may lie further from one edge or both than is given, and one just inside the true gap may be missed. The edges' error also passes into the formation energies of charged states, and of those with a shallow or localised carrier.", "The chemical potentials rest on energies at 0 K in r²SCAN, by our DFT code, of the elements, the host and any competing phases, each relaxed within its symmetry and searched for lower magnetic states in small cells. Those phases were picked from lists of known and predicted crystals by earlier calculations and learned potentials' estimates, so one may have been missed. Unmeasured cells that seem to be only the host with a little of the guest weren't counted."], "on HSE06": ["Our DFT code then relaxed the perfect cell and eight of the defect's structures in HSE06, on the same lattice. The perfect cell's atoms moved by up to 0.01 Å, which gained 0.07 eV, and the defect's structures were given the same moves beforehand. The valence-band top and the gap of 5.78 eV are HSE06's by our DFT code for the crystal's own cell, whose atoms were relaxed likewise, but on a k-mesh and with its symmetry kept. That widened the gap by 0.01 eV.", "The study in r²SCAN has these doubts. At a charge of −3 a lower form was found that couldn't be counted, so its energy and levels aren't settled. A charge more negative than 0 would be unusual for this defect, and isn't counted. Whether a charge more negative than +1 is stable isn't known, since that turns on an energy that this method can't give. The hybrid started only from its structures, so a level beside a charge of −1 and −3 isn't settled here either.", "At each structure's end our DFT code searched for a lower electronic state, with the net spin free. The atoms were held in that search, so it can miss a state that is lower only once they have moved. For the states that count it found none more than 0.03 eV lower.", "With r²SCAN, VASP also relaxed the states that are stable or nearly so in a larger supercell, of 168 atoms whose images lie 13.9 Å apart, and corrected them likewise. That changed their energies by −0.01 eV at +2, −0.02 eV at +1, −0.02 eV at 0, −0.03 eV at −1, −0.07 eV at −2, −0.07 eV at −3 and −0.65 eV at −4. HSE06 wasn't run in that cell, and its energies at those charges are given the same changes. A still larger cell might move a level by up to as much again, either way. Any other charge takes the change of the nearest one that was repeated.", "As the Fermi level rises through the gap, the defect's charge seems to go from +2 to +1, then 0, then −1, then −2, then −4. (+2/+1) lies 3.16 eV above the valence-band top and 2.62 eV below the conduction-band bottom. (+1/0) lies 3.31 eV above the valence-band top and 2.48 eV below the conduction-band bottom. (0/−1) isn't settled, and came out 3.38 eV above the valence-band top and 2.41 eV below the conduction-band bottom. (−1/−2) isn't settled, and came out 4.34 eV above the valence-band top and 1.45 eV below the conduction-band bottom. (−2/−4) isn't settled, and came out 5.49 eV above the valence-band top and 0.29 eV below the conduction-band bottom. It takes more than one electron at once (negative U), and there the charge −3 lies 0.19 eV higher.", "Counting from the valence-band top, the study from r²SCAN's energies, in HSE06's gap of 5.77 eV on r²SCAN's structure, has (+2/+1) at 3.03 eV; (+1/−1) at 3.34 eV; (−1/−2) at 4.38 eV; (−2/−4) at 5.47 eV. Not all of that study's levels are settled.", "At a charge of +2, it has 5 N at 2.14 to 2.34 Å. At a charge of +1, with one unpaired electron and 55% of the atoms' spin on one C, it has 5 N at 2.04 to 2.36 Å. At a charge of 0, it has 4 N at 2.02 to 2.30 Å, and one C atom has moved 1.2 Å towards it. At a charge of −1, with one unpaired electron and 56% of the atoms' spin on one C, it has 4 N at 2.08 to 2.14 Å and 2 C at 2.37 to 2.48 Å, and one C atom has moved 1.2 Å towards it. At a charge of −2, it has 4 N at 2.05 to 2.15 Å and 1 C at 2.49 Å, and one C atom has moved 1.2 Å towards it.", "The defect's own relaxation in HSE06 gained 0.03 eV at +2, 0.02 eV at +1, 0.02 eV at 0, 0.03 eV at −1, 0.01 eV at −2, 0.01 eV at −3 and 0.02 eV at −4.", "At a charge of +1 the defect can capture a hole from the valence-band top, which frees 3.16 eV. The atoms then move, by 2.5 amu^½ Å in mass-weighted distance, and give 2.22 eV to phonons, so the emission peaks at 0.94 eV. Of that relaxation, 0.27 eV is the correction for the cell's size, mostly for the ions' polarisation beyond it. The motion and its forces are only those within the cell. By the forces that set off that motion, the phonons' mean energy is 104 meV, and so the Huang–Rhys factor is 21. That makes the band 1.13 eV wide at half its height in the cold, and 1.15 eV at 300 K. The two states' parabolas cross 0.10 eV up, which is the classical barrier to capture without light. Any error in HSE06's gap passes into these energies. Stiff modes rule the phonons' mean energy, so the Huang–Rhys factor is a lower bound. By these energies so much of what the capture frees goes to phonons that it would hardly give light, so its peak and width are only for information. This hybrid's light, as it's calculated here, wasn't checked against measurement.", "At a charge of −3 the search's last stage found a form 0.6 eV lower in PBEsol. It isn't counted, since it moved atoms too far out for this cell, may have distorted the crystal as a whole, or didn't settle in r²SCAN, so such a state isn't ruled out, and the energy and levels at that charge may be off by as much. That near the conduction-band bottom, and at so high a charge, (−2/−4) may not lie in the gap at all, given the error of the correction for the cell's size. At a charge of −1 or −2 or −4 the defect has more electrons than its kind usually holds. The extra electrons may be trapped on the host's atoms beside it, and no run shows whether they would be lower if trapped far away. The search stops at a charge of −4, though the defect may have room for more electrons. So a level may be missing where the Fermi level is high.", "The charge +1 is stable by only 0.07 eV, which is within this method's error, so it may not be stable at all. HSE06 often makes so wide a gap too narrow, by a few tenths of an eV or, in the widest, by over 2 eV, so levels may lie further from one edge or both than is given, and one just inside the true gap may be missed."], "on DD-RSH-CAM": ["Our DFT code then relaxed the perfect cell and eight of the defect's structures in DD-RSH-CAM, on the same lattice. The perfect cell's atoms moved by up to 0.05 Å, which gained 0.35 eV, and the defect's structures were given the same moves beforehand. The valence-band top and the gap of 7.46 eV are DD-RSH-CAM's by our DFT code for the crystal's own cell, whose atoms were relaxed likewise, but on a k-mesh and with its symmetry kept. That widened the gap by 0.04 eV. DD-RSH-CAM's share of exact exchange falls from 100% at short range to 30% at long range, which is the inverse of the crystal's electronic permittivity, and is half way between at 0.4 Å.", "The study in r²SCAN has these doubts. At a charge of −3 a lower form was found that couldn't be counted, so its energy and levels aren't settled. A charge more negative than 0 would be unusual for this defect, and isn't counted. Whether a charge more negative than +1 is stable isn't known, since that turns on an energy that this method can't give. The hybrid started only from its structures, so a level beside a charge of −1 and −3 isn't settled here either.", "At each structure's end our DFT code searched for a lower electronic state, with the net spin free. The atoms were held in that search, so it can miss a state that is lower only once they have moved. For the states that count it found none more than 0.03 eV lower.", "With r²SCAN, VASP also relaxed the states that are stable or nearly so in a larger supercell, of 168 atoms whose images lie 13.9 Å apart, and corrected them likewise. That changed their energies by −0.01 eV at +2, −0.02 eV at +1, −0.02 eV at 0, −0.03 eV at −1, −0.07 eV at −2, −0.07 eV at −3 and −0.65 eV at −4. DD-RSH-CAM wasn't run in that cell, and its energies at those charges are given the same changes. A still larger cell might move a level by up to as much again, either way. Any other charge takes the change of the nearest one that was repeated.", "As the Fermi level rises through the gap, the defect's charge seems to go from +2 to +1, then −1, then −2, then −4. (+2/+1) lies 4.13 eV above the valence-band top and 3.33 eV below the conduction-band bottom. (+1/−1) isn't settled, and came out 4.39 eV above the valence-band top and 3.07 eV below the conduction-band bottom. It takes more than one electron at once (negative U), and there the charge 0 lies 0.23 eV higher. (−1/−2) isn't settled, and came out 5.39 eV above the valence-band top and 2.07 eV below the conduction-band bottom. (−2/−4) isn't settled, and came out 6.71 eV above the valence-band top and 0.75 eV below the conduction-band bottom. It takes more than one electron at once, but there the charge −3 lies 0.03 eV higher, so near that a negative U isn't shown.", "Counting from the valence-band top, the study from r²SCAN's energies, in HSE06's gap of 5.8 eV, has (+2/+1) at 3.03 eV; (+1/−1) at 3.34 eV; (−1/−2) at 4.38 eV; (−2/−4) at 5.47 eV. That puts (+2/+1) 2.74 eV, (+1/−1) 2.43 eV, (−1/−2) 1.39 eV and (−2/−4) 0.30 eV below HSE06's conduction-band bottom. Not all of that study's levels are settled.", "At a charge of +2, it has 5 N at 2.13 to 2.40 Å. At a charge of +1, with one unpaired electron and 57% of the atoms' spin on one C, it has 5 N at 2.03 to 2.41 Å. At a charge of −1, with one unpaired electron and 58% of the atoms' spin on one C, it has 4 N at 2.07 to 2.12 Å and 2 C at 2.36 to 2.46 Å, and one C atom has moved 1.2 Å towards it. At a charge of −2, it has 4 N at 2.03 to 2.15 Å, and one C atom has moved 1.2 Å towards it. At a charge of −4, it has 4 N at 2.20 to 2.36 Å and 2 C at 2.25 to 2.53 Å, and 2 C atoms have moved 1.1 to 1.2 Å towards it.", "At a charge of 0 it can rearrange, but the best such structure that was found misses being stable by 0.23 eV where it comes nearest: it has 4 N at 1.99 to 2.34 Å, and one C atom has moved 1.2 Å towards it.", "The defect's own relaxation in DD-RSH-CAM gained 0.13 eV at +2, 0.11 eV at +1, 0.16 eV at 0, 0.09 eV at −1, 0.08 eV at −2, 0.08 eV at −3 and 0.12 eV at −4.", "At a charge of +1 the defect can capture a hole from the valence-band top, which frees 4.13 eV. The atoms then move, by 2.2 amu^½ Å in mass-weighted distance, and give 2.38 eV to phonons, so the emission peaks at 1.75 eV. Of that relaxation, 0.27 eV is the correction for the cell's size, mostly for the ions' polarisation beyond it. The motion and its forces are only those within the cell. By the forces that set off that motion, the phonons' mean energy is 111 meV, and so the Huang–Rhys factor is 21. That makes the band 1.21 eV wide at half its height in the cold, and 1.23 eV at 300 K. The two states' parabolas cross 0.32 eV up, which is the classical barrier to capture without light. Any error in DD-RSH-CAM's gap passes into these energies. Stiff modes rule the phonons' mean energy, so the Huang–Rhys factor is a lower bound. This hybrid's light, as it's calculated here, wasn't checked against measurement.", "At a charge of −3 the search's last stage found a form 0.6 eV lower in PBEsol. It isn't counted, since it moved atoms too far out for this cell, may have distorted the crystal as a whole, or didn't settle in r²SCAN, so such a state isn't ruled out, and the energy and levels at that charge may be off by as much. At a charge of −1 or −2 or −4 the defect has more electrons than its kind usually holds. The extra electrons may be trapped on the host's atoms beside it, and no run shows whether they would be lower if trapped far away. The search stops at a charge of −4, though the defect may have room for more electrons. So a level may be missing where the Fermi level is high."]}, "run_times": ["HSE06 single point, with a search for lower states, in our DFT code, 2 runs (84 to 85 atoms): 142 to 339 s each on 8 vCPUs (Intel Xeon).", "HSE06 relaxation, with a search for lower states, in our DFT code, 9 runs (84 to 85 atoms): 323 to 816 s each on 8 vCPUs (AMD EPYC, Intel Xeon).", "HSE06 band edges of the host in our DFT code (14 atoms): 15 s on 16 vCPUs (AMD EPYC).", "HSE06 relaxation of the host's own cell in our DFT code (14 atoms): 46 s on 8 vCPUs (Intel Xeon).", "HSE06 band edges of the host in our DFT code (14 atoms): 40 s on 8 vCPUs (AMD EPYC).", "DD-RSH-CAM single point, with a search for lower states, in our DFT code, 2 runs (84 to 85 atoms): 150 to 1,640 s each on 8 vCPUs (AMD EPYC, Intel Xeon).", "DD-RSH-CAM relaxation, with a search for lower states, in our DFT code, 9 runs (84 to 85 atoms): 618 to 2,472 s each on 8 vCPUs (AMD EPYC, Intel Xeon).", "DD-RSH-CAM band edges of the host in our DFT code (14 atoms): 22 s on 16 vCPUs (AMD EPYC).", "DD-RSH-CAM relaxation of the host's own cell in our DFT code (14 atoms): 86 s on 8 vCPUs (AMD EPYC).", "DD-RSH-CAM band edges of the host in our DFT code (14 atoms): 120 s on 8 vCPUs (Intel Xeon).", "HSE06 single point of a reference in our DFT code (2 atoms): 24 s on 8 vCPUs (AMD EPYC).", "r²SCAN single point, with a search for lower states, in our DFT code, 6 runs (84 to 85 atoms): 39 to 188 s each on 8 vCPUs (AMD EPYC, Intel Xeon).", "r²SCAN single point of a reference in our DFT code (2 atoms): 3 s on 8 vCPUs (AMD EPYC).", "G₀W₀ of the host in our DFT code (14 atoms): 20 s on 16 vCPUs (Intel Xeon).", "G₀W₀ of a doped supercell in our DFT code, 3 runs (85 atoms): 130 to 470 s each on 16 vCPUs (Intel Xeon)."]}